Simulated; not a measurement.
{"formula": "In2S3", "space_group": "P2_1/m", "property": "Bader charges", "method": {"name": "r²SCAN, with Bader's analysis of the density", "program": "our DFT code", "known_error": "In our tests on over 100 crystals, our DFT code's and VASP's mean charges of an element differed by 0.01 e in the median, and by about 0.3 e at most, in perchlorates, where our DFT code's match a calculation with all the electrons."}, "notes": ["Sites are numbered by element in the order of the structure's list, and are given only where an element's atoms differ by 0.05 e or more.", "A Bader charge is not an oxidation state: in a salt it's usually smaller, and in an alloy it also counts how the atoms share the space.", "Our own script averages the atoms' charges, and gives any maximum of the density on a bond between two like atoms of a non-metal or metalloid to those atoms.", "The remaining notes are on the crystal's structure and ground state.", "The gap in r²SCAN is typically 20 to 30% too narrow, by our tests."], "caution": "The crystal's structure or ground state is in some doubt; see the notes after the results.", "structure": {"cell": {"a": 6.588, "b": 3.945, "c": 11.343, "beta": 120.45}, "sites": [["In", "2e", 0.2231, 0.25, 0.121], ["In", "2e", 0.2068, 0.25, 0.4838], ["S", "2e", 0.4656, 0.25, 0.3665], ["S", "2e", 0.7715, 0.25, 0.013], ["S", "2e", 1.0566, 0.25, 0.6538]], "relaxed_in": "r²SCAN", "starting_structure": "a calculated one from the Open Quantum Materials Database"}, "values": {"mean_charges_e": {"In": 1.39, "S": -0.93}, "charges_of_unlike_sites_e": {"In1": 1.34, "In2": 1.44, "S1": -0.96, "S2": -0.88, "S3": -0.95}, "mean_basin_volumes_Å3": {"In": 17.5, "S": 30.7}}, "ground_state": {"method": "r²SCAN", "program": "our DFT code", "energy_above_hull_meV_per_atom": 35, "magnetic_order": "none"}, "notes_on_the_results": {"notes": ["The remaining notes are on the crystal's structure and ground state.", "The crystal's relaxation moved far from the starting structure.", "The crystal lies 35 meV per atom above another structure of this formula, a measured one (COD 4000813) in space group I4_1/amd."]}, "run_times": {"this_property": ["Our DFT code, r²SCAN single point with Bader charges (10 atoms, 150 k-points): 16 s on 4 vCPUs (AMD EPYC)."]}}